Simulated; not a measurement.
{"film": "amorphous In–Zn oxide (In:Zn = 1:2)", "defect": "one H in an oxygen vacancy", "method": "Plane-wave PAW DFT in VASP 6.6.1, with the potentials In_d, Ga_d_GW, Zn, O and H, at 450 eV, in a periodic amorphous cell of about 72 metal atoms, made self-consistent at the one k-point (¼, ¼, ¼). Each run begins with a rough one in PBEsol, which in a charged cell gives a BRMIX warning, as it starts from neutral atoms. Every run is a single point at a structure that r²SCAN relaxed in our DFT code, in a cell that a learned potential had quenched. A defect's structure is a minimum from a search about one site. It needn't be the lowest there, nor its charge the stable one. The cell has one defect for about 100 O, and a uniform background cancels any charge. Its O are matched to the perfect film's by the least movement, which also names any vacant site, and a distance from the defect is from the nearest of that site and its H. r²SCAN and LAK are meta-GGAs, and HSE06 is a screened hybrid. A hyperfine coupling, as ESR or ENDOR sees it, is between the cell's one unpaired electron and a nucleus, with the atoms at rest, scalar relativity and no spin–orbit coupling. It has an isotropic (Fermi contact) part and a dipolar one, and its principal values include both. The core's polarisation is included for O, and left out for the metals. The nuclear g-factors are 5.586 for ¹H, −0.758 for ¹⁷O, 1.231 for ¹¹⁵In, 1.344 for ⁶⁹Ga and 0.350 for ⁶⁷Zn, from PySCF's table. An atom's spin is that within its own sphere, so the atoms' spins add up to less than one, and H's small sphere holds only about 37% of a neutral H atom's. The spread is the share of the atoms over which the spin lies, by the participation ratio of their spins' sizes. The pattern's standard deviation is that in field of all the ESR lines together, resolved splittings included, from the couplings of all the cell's In, Ga and H, taken as those isotopes, over all directions, at a g of 2 and in a much greater field. It isn't one line's width, and where one nucleus gives most of it, ESR may see separate lines. In, Ga and Zn count as bonded to O within 2.65, 2.35 and 2.5 Å, and to H within 2.45, 2.2 and 2.25, and H to O within 1.3.", "film's_making": "The film is modelled by 7 cubic, periodic and stoichiometric cells of 156 atoms, with no surface and no hydrogen of their own. A learned potential cooled each from a melt, at 10 K/ps from 1,900 to 700 K, at no pressure. 1 more of this film's cells was dropped for beginning to crystallise. r²SCAN relaxed the cells to zero pressure, though a cube keeps a shear stress of about 1 GPa, and aged them: it put a vacancy (neutral, and +2) or a proton at each O, or a hydride beside each metal atom, relaxed, undid that and relaxed again, and kept any form that was over 0.04 eV lower with no O–O or metal–metal bond. A wider search can still find lower ones. A sputtered or ALD film isn't made so, and its structure may differ.", "known_errors": "Such a form is almost never the stable one, and many sites have none. Of about 2,100, 99% lay over the mean of the two neighbouring charges in HSE06, and a neutral H atom by 1.7 to 3.2 eV. In eight small radicals in r²SCAN, each element's largest principal values were on average within 3% of those of PySCF with all electrons. In another, whose spin lies in a p orbital of O, r²SCAN's isotropic part there was 50% too large, and HSE06's 4%. At a Zn with spin in its d shell, the core's term that is left out can exceed the isotropic coupling. In six defects' cells in r²SCAN, four k-points moved the largest isotropic coupling by at most 3%, though in three the gap closed, so a larger cell, which wasn't tried, might not hold the electron so. LAK's and HSE06's values are at r²SCAN's structure, and would differ at their own. No second code has repeated a film.", "lab_check": "Against the largest principal values at ten nuclei, of interstitial Zn in ZnSe, H in CaF₂, muonium in MgO and the radicals ZnH, GaO and InO, HSE06's median miss was 5%, with eight within 30%, which passes our bars of 15% and three quarters. r²SCAN's was 5%, and LAK's 6%. But the only Ga and In among them, in GaO and InO, were 46 and 68% too small in HSE06, 30 and 44% in r²SCAN, and 10 and 12% in LAK. We found no measured coupling of a vacancy, or in a film.", "series": "Hyperfine couplings: single H atoms in oxygen vacancies in amorphous In–Zn oxide (In:Zn = 1:2)", "cell": {"name": "cell 2, site 96", "atoms_with_no_defect": "In24 Zn48 O84", "side_Å": 12.53, "film's_density_g/cm³": 6.17}, "charge": "0", "hydrogen_is": "H on metal", "metals_about_the_vacant_site_in_the_perfect_film": "InZn2", "atoms_within_4_Å_of_the_defect_or_described_below,_by_their_numbers_in_this_cell,_xyz_in_Å": "the vacant site: 0.33 0.25 -0.10; H 155: 0.00 0.00 0.00; Zn 41: -0.84 1.31 0.77; Zn 33: 0.62 -0.91 1.48; In 18: -0.20 -0.35 -2.00; O 140: 0.00 1.85 -1.90; O 134: 2.47 0.21 1.12; O 139: -1.33 -1.76 1.35; O 85: 0.64 2.63 1.09; O 118: -1.20 -2.19 -1.40; O 124: -1.37 0.71 2.50; O 109: 1.83 -2.36 0.89; In 3: 1.33 3.16 -0.81; O 152: -2.48 2.07 0.00; O 104: 1.33 -1.94 -2.37; Zn 42: 3.61 0.60 -0.57; O 92: -2.36 0.33 -2.68; In 10: 2.67 2.14 1.94; Zn 43: -3.27 -1.18 1.17; Zn 56: 2.36 -2.74 -0.96; O 120: 0.52 -1.06 3.52; In 12: -1.20 -3.57 0.33; Zn 46: -2.97 -1.46 -1.94; O 125: 3.43 2.54 -0.14; In 15: -2.06 2.45 -2.19; O 97: 3.57 0.27 -2.43; In 6: 0.37 -0.18 -5.09; In 13: 2.02 2.28 5.74; O 75: -1.28 -1.39 -5.08", "about_this_form": ["In r²SCAN this form's highest filled level lies over the conduction edge or within 0.3 eV of it, so in a larger cell the band may take its electrons.", "The perfect film here is a lower form of the cell, to which the search for this defect led."], "electrons": "one more than O²⁻, OH⁻, H⁻ and H₂ need", "spin's_spread": {"r²SCAN": 0.086, "LAK": 0.074, "HSE06": 0.066}, "atom_with_the_most_spin_in_its_sphere": {"r²SCAN": "In 18", "LAK": "In 18", "HSE06": "In 18"}, "nuclei,_which_are_any_H_and_the_atoms_with_the_most_spin_or_contact_density": [{"nucleus": "¹H of atom 155", "neighbours_(and_how_many_O_each_metal_has)": "Zn at 1.74 Å (3 O), Zn at 1.85 Å (4 O), In at 2.04 Å (4 O); nearest O at 2.58 and 2.65 Å", "spin_in_s,_p_and_d": {"r²SCAN": "0.004 0.000 0.000", "LAK": "0.003 0.000 0.000", "HSE06": "0.003 0.000 0.000"}, "isotropic_coupling_MHz": {"r²SCAN": 16.2, "LAK": 12.4, "HSE06": 13.0}, "principal_values_MHz": {"r²SCAN": [15.1, 15.5, 18.2], "LAK": [11.1, 11.6, 14.4], "HSE06": [11.7, 12.1, 15.2]}}, {"nucleus": "¹¹⁵In of atom 18", "neighbours": "O at 2.18, 2.21, 2.24 and 2.36 Å; H at 2.04 Å; nearest metal Zn at 2.98 Å", "from_the_defect_Å": 2.04, "in_the_perfect_film": "O at 2.00, 2.08, 2.23, 2.25 and 2.25 Å; nearest metal Zn at 2.93 Å", "moved_from_there_Å": 0.24, "spin_in_s,_p_and_d": {"r²SCAN": "0.074 0.038 0.007", "LAK": "0.080 0.045 0.005", "HSE06": "0.092 0.040 0.008"}, "isotropic_coupling_MHz": {"r²SCAN": 2305, "LAK": 2312, "HSE06": 2635}, "principal_values_MHz": {"r²SCAN": [2259, 2265, 2392], "LAK": [2258, 2264, 2414], "HSE06": [2584, 2589, 2732]}}, {"nucleus": "¹¹⁵In of atom 6", "neighbours": "O at 2.05, 2.07, 2.15 and 2.18 Å; nearest metal In at 3.14 Å", "from_the_defect_Å": 5.0, "in_the_perfect_film": "O at 2.06, 2.08, 2.12, 2.15 and 2.21 Å; nearest metal Zn at 3.12 Å", "moved_from_there_Å": 0.15, "spin_in_s,_p_and_d": {"r²SCAN": "0.044 0.037 0.015", "LAK": "0.048 0.044 0.014", "HSE06": "0.054 0.040 0.016"}, "isotropic_coupling_MHz": {"r²SCAN": 1359, "LAK": 1422, "HSE06": 1510}, "principal_values_MHz": {"r²SCAN": [1310, 1318, 1447], "LAK": [1367, 1372, 1528], "HSE06": [1456, 1462, 1611]}}, {"nucleus": "¹⁷O of atom 75", "neighbours_(and_how_many_O_each_metal_has)": "Zn at 1.95 Å (4 O), In at 2.04 Å (5 O), In at 2.05 Å (4 O)", "from_the_defect_Å": 5.42, "in_the_perfect_film": "Zn at 1.93 Å (4 O), In at 2.02 Å (5 O), In at 2.06 Å (5 O)", "moved_from_there_Å": 0.09, "spin_in_s,_p_and_d": {"r²SCAN": "0.007 0.053 0.000", "LAK": "0.008 0.057 0.000", "HSE06": "0.008 0.053 0.000"}, "isotropic_coupling_MHz": {"r²SCAN": -66.4, "LAK": -70.3, "HSE06": -72.6}, "principal_values_MHz": {"r²SCAN": [-56.0, -56.2, -87.1], "LAK": [-60.1, -60.3, -90.6], "HSE06": [-61.7, -62.0, -94.2]}}, {"nucleus": "¹⁷O of atom 104", "neighbours_(and_how_many_O_each_metal_has)": "Zn at 1.91 Å (3 O), Zn at 1.99 Å (4 O), Zn at 2.14 Å (5 O), In at 2.24 Å (4 O)", "from_the_defect_Å": 3.3, "in_the_perfect_film": "Zn at 1.93 Å (4 O), In at 2.08 Å (5 O), In at 2.15 Å (5 O), Zn at 2.33 Å (4 O)", "moved_from_there_Å": 1.27, "spin_in_s,_p_and_d": {"r²SCAN": "0.010 0.037 0.000", "LAK": "0.011 0.044 0.000", "HSE06": "0.012 0.039 0.000"}, "isotropic_coupling_MHz": {"r²SCAN": -94, "LAK": -98, "HSE06": -105}, "principal_values_MHz": {"r²SCAN": [-87, -87, -108], "LAK": [-90, -91, -113], "HSE06": [-97, -98, -122]}}, {"nucleus": "¹¹⁵In of atom 3", "neighbours": "O at 2.09, 2.09, 2.09, 2.16 and 2.29 Å; nearest metal In at 3.22 Å", "from_the_defect_Å": 3.16, "in_the_perfect_film": "O at 2.09, 2.10, 2.11, 2.18 and 2.26 Å; nearest metal Zn at 3.22 Å", "moved_from_there_Å": 0.08, "spin_in_s,_p_and_d": {"r²SCAN": "0.005 0.002 0.001", "LAK": "0.004 0.002 0.001", "HSE06": "0.005 0.003 0.001"}, "isotropic_coupling_MHz": {"r²SCAN": 147, "LAK": 123, "HSE06": 139}, "principal_values_MHz": {"r²SCAN": [144, 144, 153], "LAK": [120, 120, 129], "HSE06": [136, 136, 146]}}, {"nucleus": "¹¹⁵In of atom 13", "neighbours": "O at 2.09, 2.12, 2.13, 2.15 and 2.18 Å; nearest metal Zn at 3.03 Å", "from_the_defect_Å": 6.41, "in_the_perfect_film": "O at 2.11, 2.12, 2.12, 2.14 and 2.20 Å; nearest metal Zn at 3.04 Å", "moved_from_there_Å": 0.05, "spin_in_s,_p_and_d": {"r²SCAN": "0.005 0.002 0.001", "LAK": "0.004 0.002 0.001", "HSE06": "0.005 0.002 0.001"}, "isotropic_coupling_MHz": {"r²SCAN": 149, "LAK": 124, "HSE06": 131}, "principal_values_MHz": {"r²SCAN": [147, 147, 153], "LAK": [121, 121, 129], "HSE06": [128, 129, 136]}}], "ESR_pattern's_standard_deviation_mT": {"whole": {"r²SCAN": 276.1, "LAK": 279.6, "HSE06": 312.8}, "without_the_nucleus_that_adds_most": {"r²SCAN": 142.3, "LAK": 147.8, "HSE06": 157.0}}, "run_times": ["r²SCAN single point with spin, and hyperfine couplings, in VASP (156 atoms): 1,718 s on 16 vCPUs (Intel Xeon).", "LAK single point with spin, and hyperfine couplings, in VASP (156 atoms): 2,737 s on 16 vCPUs (AMD EPYC).", "HSE06 single point with spin, and hyperfine couplings, in VASP (156 atoms): 3,076 s on 32 vCPUs (AMD EPYC)."]}